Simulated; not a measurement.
{"formula": "Ba2GdInTe5", "space_group": "Cmc2_1", "property": "relaxed structure and ground state", "method": {"name": "r²SCAN+D3", "program": "dft", "in_general": "The crystal is relaxed with density functional theory in a plane-wave PAW code, using r²SCAN+D3, with spin. That is r²SCAN, a meta-GGA functional, with the D3(BJ) correction for dispersion forces. DFT starts from a learned potential's guess (PET-MAD or PET-OMat) where that lies near the starting structure, and from the starting structure too where the guess goes far. A few collinear magnetic orders are tried wherever a moment survives, and the relaxation keeps the starting symmetry unless such an order lowers it. All this is at 0 K, for perfectly ordered crystals, without zero-point energy, spin–orbit coupling or a Hubbard U. D3 adds an attraction between pairs of atoms, whose strength goes by their elements and their numbers of neighbours. It is used with Becke–Johnson damping and without its three-body term. D4 has one, but its pair terms differ too, since they depend on charges and have other fitted numbers. In the binding between layers, chains or molecules, that difference outweighed the triples in about half of 38 crystals that we compared. For some elements the pairs' strength can change abruptly with the number of neighbours, which put steps of up to 75 meV per atom in the energies of their measured crystals as we scaled the cells. Such steps turned up with Cr, Mn, Fe, Co, Ni, Ge, Mo, Tc, Ru, Pd, In, Sn, W, Re, Tl and Pb, though seldom with some of them.", "caveats": ["Spin–orbit coupling, which is left out, may narrow this gap. In our tests on 257 tellurides, pooled over methods from PBE and r²SCAN to hybrids and G₀W₀, it took 0.2 eV off the gap in the median, and up to 0.6."]}, "notes": ["The dispersion term of r²SCAN+D3 can change abruptly with an atom's number of neighbours. As we scaled measured crystals' cells, this put steps of up to 5 meV per atom in the energies of some with In. We didn't check this crystal or its elements' references for such a step. One could make its cell and energy wrong."], "values": {"volume_Å3_per_atom": 36.47, "density_g_per_cm3": 5.99, "formation_energy_eV_per_atom": -1.57, "band_gap_eV": 1.08, "least_direct_gap_eV": 1.08, "magnetic_order": "antiferromagnetic", "net_spin_moment_μB_per_formula_unit": 0.0, "largest_atomic_spin_moment_μB": 7.02}, "structure": {"cell": {"a": 4.559, "b": 20.286, "c": 14.196}, "sites": [["Ba", "4a", 0, 0.1189, 0], ["Ba", "4a", 0, 0.1297, 0.3655], ["Gd", "4a", 0, 0.2085, 0.6641], ["In", "4a", 0, 0.4436, 0.2484], ["Te", "4a", 0, 0.0481, 0.6316], ["Te", "4a", 0, 0.2924, 0.0192], ["Te", "4a", 0, 0.3102, 0.3185], ["Te", "4a", 0, 0.3567, 0.6806], ["Te", "4a", 0, 0.4959, 0.9202]], "relaxed_in": "r²SCAN+D3", "starting_structure": "a measured one from the Crystallography Open Database", "before_relaxation": {"space_group": "Cmc2_1", "cell": {"a": 4.501, "b": 20.064, "c": 14.078}, "sites": [["Ba", "4a", 0, 0.1191, 0], ["Ba", "4a", 0, 0.1308, 0.3674], ["Gd", "4a", 0, 0.2091, 0.6648], ["In", "4a", 0, 0.4442, 0.2483], ["Te", "4a", 0, 0.0499, 0.631], ["Te", "4a", 0, 0.292, 0.0218], ["Te", "4a", 0, 0.3097, 0.3166], ["Te", "4a", 0, 0.3562, 0.6818], ["Te", "4a", 0, 0.4959, 0.9207]]}}, "measured": ["The calculation began from the structure of COD 4330903 (Yin et al., Inorganic Chemistry, 2012, doi:10.1021/ic301655e)."], "notes_on_the_results": {"notes": ["Relaxed Ba₂GdInTe₅: space group Cmc2_1, 18 atoms in the primitive cell, 36.47 Å³ per atom, 5.99 g/cm³", "Neighbours: Ba1 and Ba2 have 8 Te at 3.47 to 4.12 Å [more Te from 4.90 Å]. Gd has 6 Te at 3.01 to 3.29 Å [GdTe₆ octahedron, angles 84 to 96°]. In has 4 Te (1 at 2.73, 2 at 2.82 and 1 at 2.88 Å) [InTe₄, with angles of 97, 105, 108 and 120°]. Te1 has 2 In at 2.82 Å (108° apart), 1 Gd at 3.29 Å and 2 Ba at 3.87 and 4.12 Å. Te2 has 2 Gd at 3.07 Å (96° apart) and 3 Ba at 3.53 Å. Te3 has 1 In at 2.88 Å, 2 Gd at 3.18 Å and 3 Ba (1 at 3.72 and 2 at 3.73 Å). Te4 has 1 Gd at 3.01 Å and 4 Ba (2 at 3.47 and 2 at 3.49 Å). Te5 has 1 In at 2.73 Å and 4 Ba (2 at 3.51 and 2 at 3.57 Å).", "Formation energy: −1.570 eV per atom, from bcc Ba (space group Im-3m), ferromagnetic hcp Gd (space group P6_3/mmc), fcc In (space group Fm-3m, not its usual form) and trigonal Te (space group P3_121).", "Magnetism: antiferromagnetic, with no net moment. Spins are opposed in all of the Gd–Gd pairs at 4.56 Å. The spins form (110) layers 1.9 to 2.6 Å apart, two up and two down. The moments within atomic spheres, whose radii are about 0.4 of each atom's shortest bond and so grow with it, are Gd ±7.02 μB.", "This is the lowest state found from seven collinear starts. On the structure relaxed from parallel spins, rougher runs with fewer k-points give the states these energies in meV per Gd, by the share of Gd–Gd pairs that are opposed: this order (all at 4.56 Å, half at 7.64 Å and half at 10.40 Å), −0.8; none at 4.56 Å, half at 7.64 Å and all at 10.40 Å, −0.3; none at 4.56 Å, all at 7.64 Å and all at 10.40 Å, −0.3; none at 4.56 Å, all at 7.64 Å and none at 10.40 Å, −0.2; parallel, 0. With each relaxed and with the full k-points, this state lies 0.8 meV per Gd below parallel spins. The list leaves out further states, from −0.1 up.", "Band gap (r²SCAN+D3): 1.08 eV, direct. That is in the zone of the magnetic cell, which is twice as large as the crystal's primitive cell and folds its bands. Spin–orbit coupling, which is left out, may narrow this gap. In our tests on 257 tellurides, pooled over methods from PBE and r²SCAN to hybrids and G₀W₀, it took 0.2 eV off the gap in the median, and up to 0.6."]}, "run_times": {"this_calculation": ["The learned potential PET-OMat, first guess at the structure, which DFT may not use (18 atoms): 18 s on 4 vCPUs (AMD EPYC).", "r²SCAN+D3 single point, 8 runs (spin-polarised): from 26 s (18 atoms, 12 k-points, light settings) to 2.3 min (18 atoms, 20 k-points, light settings) on 4 vCPUs (AMD EPYC), summing to 9.2 min.", "r²SCAN+D3 single point, 3 runs (36 atoms, spin-polarised, light settings): from 33 s (10 k-points) to 87 s (12 k-points) on 16 vCPUs, summing to 2.6 min.", "r²SCAN+D3 relaxation, 4 runs (spin-polarised): from 63 s (18 atoms, 80 k-points, 3 steps) to 4.9 min (36 atoms, 40 k-points, 4 steps) on 16 vCPUs, summing to 9.5 min.", "r²SCAN+D3 single point with band energies, 2 runs (36 atoms, 40 k-points, spin-polarised): 2.1 min (bands at 5 k-points) and 7.0 min (bands at 28 k-points) on 16 vCPUs (AMD EPYC).", "s-dftd3, D3 dispersion energies at several volumes (18 atoms): 2 s on 4 vCPUs (AMD EPYC).", "Together these used 6.3 vCPU-hours."]}}